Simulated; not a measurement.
{"formula": "DyTm5N6", "space_group": "C2/m", "property": "band gap", "method": {"name": "HSE06, without phonons or spin–orbit coupling", "program": "our DFT code", "known_error": "In our tests on six semiconductors with 4f electrons in the core, HSE06's gap was narrower than the measured one, mostly an edge of absorption, by 0.35 eV on average and by up to 0.6."}, "notes": ["Real 4f levels can lie within the gap, and absorb light below it.", "Coordinates of k are in the reciprocal axes of the conventional cell.", "The remaining notes are on the crystal's structure and ground state.", "Dy and Tm are calculated as trivalent, with their 4f electrons held in the core, so those moments and levels are left out. Their PAW files are pslibrary's, regenerated with an added f projector that was set by agreement with VASP.", "Tm's empty 4f level may really lie below the conduction band, and narrow the gap."], "values": {"band_gap_eV": 0.97, "gap_type": "indirect", "valence_top_at": "Γ", "conduction_bottom_at": "zone-boundary point k = (0.5, 0.5, −0.5)", "least_direct_gap_eV": 1.5, "least_direct_gap_at": "zone-boundary point k = (0.5, 0.5, −0.5)"}, "structure": {"cell": {"a": 5.88, "b": 10.184, "c": 5.879, "beta": 109.47}, "sites": [["Dy", "2a", 0, 0, 0], ["Tm", "2d", 0, 0.5, 0.5], ["Tm", "4g", 0, 0.3334, 0], ["Tm", "4h", 0, 0.167, 0.5], ["N", "4i", 0.2523, 0, 0.7484], ["N", "8j", 0.2481, 0.3319, 0.7485]], "relaxed_in": "r²SCAN", "starting_structure": "a calculated one from the Alexandria database"}, "ground_state": {"method": "r²SCAN", "program": "our DFT code", "energy_above_hull_meV_per_atom": 5, "band_gap_eV": 0.48, "magnetic_order_without_4f_moments": "none"}, "run_times": {"this_property": ["Our DFT code, HSE06 single point with band energies (12 atoms, 100 k-points, bands at 5 k-points): 6.0 min on 16 vCPUs (Intel Xeon)."]}}